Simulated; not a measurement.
{"formula": "ZrAg3In", "space_group": "Cmcm", "property": "optical response and colour of a metal", "method": {"name": "r²SCAN", "program": "dft", "known_error": "In our tests on 21 metals, its reflectance near 633 nm missed the measured one by 4 percentage points in the median, but by 19 to 28 in copper, TiN and AuAl₂, and in an earlier test by 38 in VN."}, "notes": ["The spectrum is that of independent particles, without local fields or spin–orbit coupling. The free electrons' damping isn't calculated, but taken as 0.1 eV. The transitions between bands are smeared by 0.1 eV, and their lifetimes, which would smooth peaks and dips, are left out.", "A reflectance is a flat surface's at normal incidence, and the colour is that of its mirror reflection in daylight. They and ε are means over polarisations. The film is free-standing and has that mean ε, and the sunlight is AM1.5G. The sphere is far smaller than the wavelength, and a value for a range is a mean over photon energy. The dip is the lowest clear local minimum from 390 to 750 nm, and its place is only rough.", "r²SCAN puts the filled d bands of Ag too high, so any transitions from them begin too low, in a true metal by some tenths of an eV.", "The lowest plasmon is taken as the first energy at which ε₁ rises through zero with an ε₂ under 2, or under 5 if that zero is sharp. The strongest peak of energy loss can lie far higher. Over 8 eV ε₁ often grazes zero, so the plasmon can be many eV wide, and another zero could have counted. Its energy hasn't been tested against measurement."], "values": {"unscreened_plasma_energy_of_free_electrons_eV": 3.83, "least_unscreened_plasma_energy_over_polarisations_eV": 2.86, "polarisation_of_plasmon_and_onset": "along c", "lowest_plasmon_eV": 11.31, "interband_onset_eV": null, "reflectance_percent": {"450 nm": 46, "550 nm": 51, "633 nm": 52, "650 nm": 52}, "permittivity_at_633_nm": {"ε1": 1.4, "ε2": 20}, "dip_in_reflectance": {"wavelength_nm": 390, "reflectance_percent": 43}, "interband_ε2": {"0.5 eV": 42, "0.75 eV": 33, "1 eV": 30, "1.25 eV": 25, "1.5 eV": 21, "2 eV": 19, "3 eV": 13, "5 eV": 7.6}, "colour_CIELAB": {"L*": 77, "a*": -1, "b*": 5, "C*": 5}, "sunlight_absorbed_by_an_opaque_piece_percent": 46, "daylight_through_a_10_nm_film_percent": 26, "width_of_hyperbolic_range_eV": 0.0, "absorption_of_a_small_sphere_in_water_um2_per_um3": {"400 to 700 nm": 16, "700 to 1350 nm": 5.9}, "mean_interband_ε2_from_800_to_2500_nm": 29}, "structure": {"cell": {"a": 4.529, "b": 18.336, "c": 4.573}, "sites": [["Zr", "4c", 0, 0.1492, 0.25], ["Ag", "4c", 0, 0.5467, 0.25], ["Ag", "4c", 0, 0.7505, 0.25], ["Ag", "4c", 0, 0.9541, 0.25], ["In", "4c", 0, 0.3531, 0.25]], "relaxed_in": "r²SCAN", "starting_structure": "a calculated one from the Alexandria database"}, "ground_state": {"method": "r²SCAN", "program": "dft", "energy_above_hull_meV_per_atom": 70, "magnetic_order": "none"}, "notes_on_the_results": {"notes": ["The free electrons' plasma energy is 3.83 eV (3.8 along a, 2.9 along b and 4.6 along c). The plasmon is given for light polarised along c, where the crystal conducts best. That polarisation's ε₁ first rises through zero at 1.28 eV, but with an ε₂ of 20 that is too damped to count as a plasmon. The lowest zero that is sharp, or has little loss, is the plasmon at 11.31 eV.", "For light polarised along c, the ε₂ of the transitions between bands is already over 1 at 0.3 eV, the lowest energy that is looked at, so no onset is given. A clear window, in which it stays under 1 just above the plasmon, is looked for only where the plasmon lies under 5 eV.", "At 633 nm, by axis, ε is 3.3 + 19i along a, −0.81 + 22i along b and 1.8 + 19i along c. Depending on the polarisation, it reflects 50% along a, 56% along b and 51% along c, a contrast of 6 points.", "The absorption of a small sphere of it in water has no strong, clear peak between 0.5 and 5 eV, but rises to 74 μm² per μm³ by 5 eV. The sphere's plasmon needs ε₁ near −3.5 and a small ε₂.", "From 0.3 eV, the lowest energy that is looked at, to 4.02 eV, ε₁ is negative for one polarisation and positive for another. But to count as hyperbolic it has to be larger in size than ε₂ in both, and no such range is 0.05 eV wide. Within that stretch it comes nearest at 3.46 eV, where ε is 4.1 + 14i along a, −4.2 + 15i along b and 3.0 + 12i along c."]}, "run_times": {"this_property": ["r²SCAN single point with independent-particle optics (10 atoms, 320 k-points, 160-point k-mesh for the optics, 150 bands, k·p interpolation between the k-points): 1.8 min on 4 vCPUs (AMD EPYC)."]}}